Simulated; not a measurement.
{"formula": "Li4NiGeO6", "space_group": "C2", "property": "band gap", "method": {"name": "HSE06, without phonons or spin–orbit coupling, but for the values that name the coupling", "program": "dft", "known_error": "In our tests on eight compounds of Cr, Fe, Co or Ni without moments, HSE06's gap was always wider than the measured one, by 0.5 to 2.3 eV, about as much as it lay above plain r²SCAN's."}, "notes": ["If this gap lies between the filled and the empty d levels of Ni, HSE06 may overstate it, since in pyrite it sets such levels over 1 eV farther apart than GW does (Zhang and Jiang, 2021, Front. Chem. 9, 747972).", "HSE06's band edges were sought on its k-mesh, at points where the ground state's bands lie at or near their edges, and where its own levels pointed to a narrower gap. So a place that symmetry doesn't fix is usually taken from those bands, and is only rough.", "Coordinates of k are in the reciprocal axes of the conventional cell."], "values": {"band_gap_eV": 3.19, "gap_type": "indirect", "valence_top_at": "zone-boundary point k = (0, 1, 0)", "conduction_bottom_at": "zone-boundary point k = (0, 1, 0.5)", "least_direct_gap_eV": 3.56, "least_direct_gap_at": "near k = (0.21, 1, −0.23)", "band_gap_with_spin_orbit_eV": 3.18}, "structure": {"cell": {"a": 4.889, "b": 8.469, "c": 4.992, "beta": 109.14}, "sites": [["Li", "2a", 0, 0, 0], ["Li", "2a", 0, 0.3229, 0], ["Li", "2a", 0, 0.644, 0], ["Li", "2b", 0, 0.1589, 0.5], ["Ni", "2b", 0, 0.4916, 0.5], ["Ge", "2b", 0, 0.8253, 0.5], ["O", "4c", 0.2152, 0.6577, 0.7251], ["O", "4c", 0.2444, 0.4794, 0.2782], ["O", "4c", 0.2479, 0.8394, 0.2779]], "relaxed_in": "r²SCAN+U (U = 2.4 eV on Ni)", "starting_structure": "a calculated one from the Open Quantum Materials Database"}, "ground_state": {"method": "r²SCAN+U", "program": "dft", "energy_above_hull_meV_per_atom": 0, "band_gap_eV": 1.98, "magnetic_order": "none"}, "notes_on_the_results": {"notes": ["The gap with spin–orbit coupling is HSE06's, less the 0.01 eV that the coupling takes from the gap in r²SCAN on this structure."]}, "run_times": {"this_property": ["HSE06 single point with band energies (12 atoms, 100 k-points, bands at 7 k-points): 11 s on 16 vCPUs (AMD EPYC).", "r²SCAN single point, 2 runs (12 atoms): 11 s (100 k-points) and 18 s (448 k-points) on 4 vCPUs (Intel Xeon).", "r²SCAN single point with band energies (12 atoms, 100 k-points, bands at 194 k-points): 11 s on 16 vCPUs (Intel Xeon).", "r²SCAN single point with band energies, 2 runs (12 atoms, 100 k-points): 9 s (bands at 15 k-points) and 15 s (bands at 63 k-points) on 4 vCPUs (Intel Xeon).", "r²SCAN+SOC single point with band energies (12 atoms, 100 k-points, with a search for the band edges over many further k-points): 17 s on 16 vCPUs (Intel Xeon).", "Together these used 14 vCPU-minutes.", "Of these, the runs added for a hybrid functional (methods run: HSE06) used 2.9 vCPU-minutes.", "Of these, the runs added for a study of the band edges with spin–orbit coupling (methods run: r²SCAN, r²SCAN+SOC) used 11 vCPU-minutes.", "A calculation may also rest on runs that weren't added for it."]}}